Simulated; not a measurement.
{"formula": "HfNi9Ge2", "space_group": "P4/mmm", "property": "relaxed structure and formation energy", "method": {"name": "r²SCAN", "program": "dft", "known_error": "On alloys and other crystals with few anions or none in our tests, it missed measured formation enthalpies by 0.05 eV per atom and volumes by 1.5% on average. Its competing phases and elements may have used any of our builds. Put on one zero, their energies agreed within 0.13 meV per atom in nine of ten, but about one magnetic run in fifty ended in another state."}, "notes": ["A learned potential took the relaxation's first steps, and DFT finished it. No distortion of lower symmetry was looked for, except any that an order of spins or orbitals brings, so the crystal may be unstable against one.", "The values with spin–orbit coupling rest on a further run, with no atom moved. All the others leave it out.", "The hull is built from a list of measured and predicted phases of these elements, in the same method. Most of those were relaxed by a learned potential and then loosely by DFT, which in a few left the potential's cell as it was.", "In our tests the cohesive energies of 22 transition metals missed by 0.4 eV per atom on average, and a compound carries its elements' errors in proportion.", "The states at the Fermi level are averaged over about 0.1 eV.", "A label such as Ni1 counts that element's sites, in the structure's order.", "The formation energy is relative to hcp Hf, ferromagnetic fcc Ni and diamond Ge.", "Our list of phases has no other structure of this formula, so none was compared."], "structure": {"cell": {"a": 3.606, "c": 10.652}, "sites": [["Hf", "1a", 0, 0, 0], ["Ni", "1c", 0.5, 0.5, 0], ["Ni", "2e", 0, 0.5, 0.5], ["Ni", "2h", 0.5, 0.5, 0.3395], ["Ni", "4i", 0, 0.5, 0.1775], ["Ge", "2g", 0, 0, 0.338]], "relaxed_in": "r²SCAN", "before_relaxation": {"source": "a calculated one from the Alexandria database", "space_group": "P4/mmm", "cell": {"a": 3.645, "c": 10.783}, "sites": [["Hf", "1a", 0, 0, 0], ["Ni", "1c", 0.5, 0.5, 0], ["Ni", "2e", 0, 0.5, 0.5], ["Ni", "2h", 0.5, 0.5, 0.3392], ["Ni", "4i", 0, 0.5, 0.1765], ["Ge", "2g", 0, 0, 0.3378]]}}, "values": {"formation_energy_eV_per_atom": -0.314, "energy_above_hull_meV_per_atom": 15, "cohesive_energy_eV_per_atom": 4.98, "band_gap_eV": 0.0, "states_at_fermi_level_per_eV_per_atom": 0.41, "unenhanced_sommerfeld_coefficient_mJ_per_K2_per_mol_of_atoms": 0.97, "density_g_per_cm3": 10.21, "volume_Å3_per_atom": 11.54, "magnetic_order": "none", "formation_energy_with_spin_orbit_eV_per_atom": -0.316, "band_gap_with_spin_orbit_eV": 0.0, "states_at_fermi_level_with_spin_orbit_per_eV_per_atom": 0.41, "dimensions_of_bonding": 3, "is_polar": false, "nearest_neighbours_Å": {"Ni–Ge": 2.48, "Ni–Ni": 2.48, "Hf–Ni": 2.55}, "neighbours": {"Hf": "12 Ni (4 at 2.55 and 8 at 2.61 Å) [cuboctahedron]", "Ni1": "4 Hf at 2.55 Å and 8 Ni at 2.61 Å [cuboctahedron]", "Ni2": "8 Ni (4 at 2.48 and 4 at 2.55 Å) and 4 Ge at 2.50 Å [cuboctahedron]", "Ni3": "8 Ni (4 at 2.48 and 4 at 2.50 Å) and 4 Ge at 2.55 Å [cuboctahedron]", "Ni4": "2 Ge at 2.48 Å, 8 Ni (2 at 2.50, 4 at 2.55 and 2 at 2.61 Å) and 2 Hf at 2.61 Å [cuboctahedron]", "Ge": "12 Ni (4 at 2.48, 4 at 2.50 and 4 at 2.55 Å) [cuboctahedron]"}, "shortest_distances_of_other_pairs_Å": {"Ge–Ge": 3.45, "Hf–Ge": 3.6, "Hf–Hf": 3.61}, "lowest_mixture_of_other_formulas": [{"formula": "Ni3Ge", "space_group": "Pm-3m", "share_of_atoms": 0.667, "formation_energy_eV_per_atom": -0.244, "structure_is_from": "the Materials Project"}, {"formula": "HfNi3", "space_group": "R-3m", "share_of_atoms": 0.333, "formation_energy_eV_per_atom": -0.498, "structure_is_from": "the Materials Project"}], "energy_above_that_mixture_meV_per_atom": 15}, "notes_on_the_results": {"notes": ["The relaxed crystal is itself among the listed phases, one from Alexandria.", "No lower state came from starting with parallel or opposed spins."]}, "run_times": {"relaxation_and_ground_state": ["The learned potential PET-OMat, first guess at the structure, which DFT may not use (12 atoms): 9 s on 4 vCPUs (AMD EPYC).", "r²SCAN single point, 9 runs (12 atoms): from 13 s (256 k-points, light settings) to 44 s (256 k-points, spin-polarised, light settings) on 4 vCPUs (AMD EPYC), summing to 3.8 min.", "r²SCAN single point, 2 runs (24 atoms, 128 k-points, spin-polarised, light settings): 21 to 43 s each on 16 vCPUs (AMD EPYC).", "r²SCAN relaxation (12 atoms, 300 k-points, 5 steps): 11 s on 16 vCPUs (AMD EPYC).", "r²SCAN single point with band energies (12 atoms, 324 k-points, bands at 164 k-points): 8 s on 16 vCPUs (AMD EPYC).", "r²SCAN single point with density of states (12 atoms, 128 k-points, 1,024-point k-mesh for the density of states): 27 s on 4 vCPUs (AMD EPYC).", "r²SCAN+SOC single point with density of states (12 atoms, 128 k-points, 1,024-point k-mesh for the density of states): 27 s on 16 vCPUs (AMD EPYC).", "Together these used 47 vCPU-minutes."]}}